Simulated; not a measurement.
{"formula": "Pb(OH)I", "space_group": "Pnma", "property": "point defect", "of": {"defect": "C on O's site"}, "method": {"name": "r²SCAN supercell at one k-point, searched from several starting structures in PBEsol, relaxed in VASP, given its energies by single points in our DFT code, corrected for its size, and set against HSE06's band edges", "program": "VASP 6.6.1 for the supercells' structures, with our DFT code for their energies, our DFT code for the band edges and the permittivity, and pydefect 0.10.1 for the correction", "known_error": "Twenty-four acceptors' levels were 0.26 eV from measured ones on average, and mostly too deep, and localised holes were up to 0.8 eV too deep; formation energies were 0.5 eV off for Schottky and Frenkel pairs, nearly all in halides, and a like calculation of neutral oxygen vacancies was 0.8 eV off. All those tests but the oxygen vacancies' had VASP's energies for the supercells, and not our DFT code's. The cells weren't relaxed again in our DFT code, which would usually change the energies only slightly. A capture's relaxation and emission peak are more sensitive to that."}, "notes": ["Charges from +4 to −4 were calculated, in a supercell of 64 atoms whose images lie 11.6 Å apart. There, at one mean-value k-point, away from Γ, VASP relaxed 30 defect structures with PBEsol, and then, with r²SCAN, the best at each charge that the defect held. A relaxation stops, often at its first step in the second functional, once it is predicted to gain under 4 meV more in the first or 8 meV in the second, and that gain is counted. One that runs out of steps may have up to 50 meV left. The size correction (after Kumagai and Oba) uses a static permittivity of 16 to 40 by axis.", "The remaining notes are on the crystal's structure and ground state.", "The gap in r²SCAN is typically 20 to 30% too narrow, by our tests.", "With spin–orbit coupling a gap in r²SCAN is usually too narrow, so it needn't be nearer the real one than the gap without."], "caution": "Some of these results are doubtful; see the notes after them.", "structure": {"cell": {"a": 7.915, "b": 4.233, "c": 10.557}, "sites": [["Pb", "4c", 0.1803, 0.25, 0.0794], ["O", "4c", 0.3858, 0.25, 0.4656], ["H", "4c", 0.3146, 0.25, 0.3911], ["I", "4c", 0.4483, 0.25, 0.8189]], "relaxed_in": "r²SCAN", "starting_structure": "a measured one from the Crystallography Open Database"}, "values": {"host_band_gap_eV": 3.68, "stable_charges": null, "transition_levels": [{"charges": "+4/+3", "above_valence_band_eV": 0.21, "below_conduction_band_eV": 3.48}, {"charges": "+3/+2", "above_valence_band_eV": 0.7, "below_conduction_band_eV": 2.99}, {"charges": "+2/+1", "above_valence_band_eV": 1.56, "below_conduction_band_eV": 2.12}, {"charges": "+1/0", "above_valence_band_eV": 1.81, "below_conduction_band_eV": 1.87}, {"charges": "0/-1", "above_valence_band_eV": null, "below_conduction_band_eV": null}, {"charges": "-1/-2", "above_valence_band_eV": 2.12, "below_conduction_band_eV": 1.57, "kind": "hole localised at the defect"}], "formation_energy_with_fermi_level_at_valence_band_top_eV": {"+4": null, "+3": 1.17, "+2": 1.87, "+1": 3.43, "0": 5.25, "-1": 7.07, "-2": 9.18}, "formation_energy_with_fermi_level_in_mid_gap_eV": 5.22, "growth_for_these_energies": {"chemical_potentials_from_elements_at_0_K_eV": {"C": -0.72, "O": -2.12}, "in_equilibrium_with": ["I₂ gas at 1000 K and 1 bar", "solid Pb₃O₂I₂ from the Materials Project", "solid Pb₂O(CO₃) from the Materials Project", "solid Pb₃O₂(OH)I (structure by analogy)"]}, "unpaired_electrons": {"+4": null, "+3": 1, "+2": 0, "+1": 1, "0": 0, "-1": 1, "-2": 0}}, "ground_state": {"method": "r²SCAN", "program": "our DFT code", "energy_above_hull_meV_per_atom": 0, "magnetic_order": "none"}, "notes_on_the_results": {"notes": ["Aligned by the mean electrostatic potential, HSE06's valence-band top lies 0.34 eV below r²SCAN's, and its conduction-band bottom 0.11 eV above r²SCAN's, whose gap is 3.23 eV with the supercell's settings. These values leave out spin–orbit coupling, which narrows the ground state's gap by 0.61 eV. Unless it is said below, a deep level stays put while those edges move, so its depth changes by that edge's shift.", "The formation energies and levels are from single points in our DFT code with r²SCAN, at the same k-point, on the structures that VASP relaxed: the perfect cell's and the defect's at charges of +4, +3, +2, +1, 0, −1 and −2, and also as the trapped hole distorts it. The elements' energies are our DFT code's too, as the chemical potentials are. The structures, the spins, the orbitals that decide which states count and the relaxation that follows a capture are VASP's. So are r²SCAN's own gap and band edges above, and the energy by which the perfect crystal traps a carrier, which therefore compares only roughly with the energies here.", "The level (0/−1) isn't settled, since if the localised hole comes out too deep, it comes out too near the valence band. The crossing (0/−2) doesn't depend on that, and lies 1.97 eV above the valence-band top. At the level (−1/−2) the hole is localised on and around one C (one with 1 H and 3 Pb neighbours). Its energy is taken from the orbital that it empties, in the distorted cell with that orbital filled, since r²SCAN would spread it out, and moves with the valence-band top from r²SCAN to HSE06. In our tests holes that spread this far over their neighbours came out 0.2 to 0.3 eV too deep in a cell of the usual size.", "At a charge of −2, it has 1 H at 1.09 Å, where O had 1 H at 0.97 Å. At a charge of 0, it has 1 H at 1.10 Å, where O had 1 H at 0.97 Å, and lies 0.9 Å off the site, and one H atom has moved 1.4 Å off its site. At a charge of +1, with one unpaired electron and 52% of the atoms' spin on one C, it has 1 H at 1.10 Å, where O had 1 H at 0.97 Å, and lies 0.7 Å off the site, and one H atom has moved 1.4 Å towards the defect's site. At a charge of +2, it has 1 H at 1.10 Å, where O had 1 H at 0.97 Å, and lies 1.8 Å off the site, and one H atom has moved 1.3 Å off its site. At a charge of +3, with one unpaired electron and 56% of the atoms' spin on one C and one I, it has 1 H at 1.10 Å, where O had 1 H at 0.97 Å, and lies 1.9 Å off the site, and one H atom has moved 1.2 Å off its site. At a charge of −1 the defect has the localised hole. 37% of its orbital is on one C, with 38% in all on two Pb nearby. The C's bond to H, of 1.09 Å, hardly changes, and its 3 bonds to Pb, of 2.25 to 2.28 Å, lengthen by 0.08 Å.", "By these energies the crystal can't form from H₂, I₂ and O₂ at 1000 K and 1 bar (−0.71 eV for H, −1.06 eV for I and −1.10 eV for O), so the growth that needs the least of those gases is taken, whether or not it is the best.", "That near the valence-band top, and at so high a charge, (+4/+3) may not lie in the gap at all, given the error of the correction for the cell's size.", "By this method a hole also traps itself in the perfect crystal, by 0.36 eV, so no more than the rest of its depth binds it to the defect.", "These numbers aren't settled, and are only for information. Counted from the valence-band top, the runs put the level (0/−1) at 1.82 eV.", "The supercell's shape and volume were held, and the strain around this C reaches its images, so the formation energies may be too high or too low.", "The level (+4/+3) lies inside r²SCAN's own valence band, and would leave the gap if it moved with that edge to HSE06's. By this method, the last hole at a charge of +4 is bound hardly more deeply, if at all, than one that traps itself in the perfect crystal, which gains 0.36 eV with its self-interaction avoided. So it may belong or pass to the host, and that charge may not be stable. The charges 0 and −1 are stable by 0.15 eV at most, which is within this method's error, so they may not all be stable. Its structure at a charge of +4 isn't described here, and may differ by bonds that are broken or made. Only the nearest neighbours are listed, so longer bonds may be left out. In such a compound of Pb, HSE06's gap may be too wide as well as too narrow, and the levels' depths err with it. The edges' error also passes into the formation energies of charged states, and of those with a shallow or localised carrier.", "With two or more holes, this defect may have a lower structure than the search found, since the atoms around it can then bond or move in more ways than were tried. So the values that this is likeliest to change aren't given, and the others are for the structures that were found."]}, "run_times": {"this_property": ["Our DFT code, r²SCAN single point, 11 runs: from 9 s (16 atoms, 36 k-points) to 3.1 min (64 atoms, 1 k-point, spin-polarised, charged cell) on 4 vCPUs, summing to 18 min.", "Our DFT code, HSE06 single point with band energies (16 atoms, 20 k-points, bands at 7 k-points): 76 s on 16 vCPUs (Intel Xeon).", "Our DFT code, r²SCAN single point with band energies (16 atoms, 72 k-points, bands at 4 k-points): 9 s on 4 vCPUs (AMD EPYC).", "Our DFT code, r²SCAN DFPT Γ-point phonons, permittivity and Born charges with their ground state (16 atoms, 36 k-points, further k-points of its own for the field's response): 45 s on 16 vCPUs (AMD EPYC).", "Our DFT code, r²SCAN DFPT Γ-point phonons with their ground state (16 atoms, 120 k-points): 45 s on 16 vCPUs (AMD EPYC).", "pydefect, finite-size charge corrections, 47 runs: 2 to 6 s each on 4 vCPUs (AMD EPYC), summing to 2.1 min.", "Our DFT code, r²SCAN single point with band energies (16 atoms, 72 k-points, bands at 14 k-points): 35 s on 4 vCPUs (Intel Xeon).", "Its runs, timed or not, include those on the perfect crystal, and any on an element, but not those behind its hull of competing phases."]}}